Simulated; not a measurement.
{"formula": "Ba4AgSn", "space_group": "C2/c", "property": "Mössbauer parameters", "of": {"nucleus": "119Sn"}, "method": {"name": "r²SCAN", "program": "dft", "known_error": "These runs use the DFT code's usual PAW data, as the ground state did."}, "notes": ["The parameters are for atoms at rest. Velocities are for the γ ray of 23.87 keV. The splitting has the sign of eQVzz, for the excited level's tabulated quadrupole moment Q of −132 mb (Stone, IAEA, INDC(NDS)-0833, 2021).", "The hyperfine field rests on the calculated magnetic order, leaves out its orbital and dipolar parts, and isn't given as a value. At Sb in Pd₂MnSb it was 15% too large (Phys. Rev. C 13, OSTI 7362589).", "The isomer shift is against CaSnO₃ or SnO₂, from the density at the nucleus by a straight line that is fitted to the measured shifts of 27 sites. How well it ranks similar crystals hasn't been tested.", "Spin–orbit coupling is left out, which can move the gradients at and beside Sn. In our tests it moved some heavy elements' by next to nothing, and Bi's in Bi₂Se₃ by over half.", "The gradients are those of the magnetic state, whose order, uneven filling of the orbitals or slight distortion can give a site a gradient or an asymmetry that the structure's symmetry forbids.", "The remaining notes are on the crystal's structure and ground state.", "r²SCAN can give a metal moments that are too large, or that the real one lacks, and can choose the wrong order."], "values": {"sites": {"Sn": {"isomer_shift_mm_per_s": 1.97, "quadrupole_splitting_mm_per_s": -0.56, "Vzz_1e21_V_per_m2": 6.68, "asymmetry": 0.2, "Vzz_axis": "at 50° to its shortest bond (to Ba)", "contact_hyperfine_field_T": null}}}, "structure": {"cell": {"a": 10.967, "b": 15.88, "c": 8.027, "beta": 126.5}, "sites": [["Ba", "8f", 0.1261, 0.1864, 0.0967], ["Ba", "8f", 0.2032, 0.4467, 0.2724], ["Ag", "4e", 0, 0.999, 0.25], ["Sn", "4e", 0, 0.6322, 0.25]], "relaxed_in": "r²SCAN", "starting_structure": "a calculated one from the Alexandria database"}, "ground_state": {"method": "r²SCAN", "program": "dft", "energy_above_hull_meV_per_atom": null, "magnetic_order": "ferromagnetic"}, "notes_on_the_results": {"notes": ["At Sn the calculation gives a contact hyperfine field of +1.2 T, counted as positive along the crystal's net spin moment.", "The remaining notes are on the crystal's structure and ground state.", "We don't give the energy above the hull, which is in doubt."]}, "run_times": {"this_property": ["r²SCAN single point with electric field gradients (12 atoms, 320 k-points, spin-polarised): 11 min on 16 vCPUs (Intel Xeon).", "r²SCAN single point with electric field gradients on a coarser k-mesh as a check (12 atoms, 175 k-points, spin-polarised): 3.5 min on 16 vCPUs (Intel Xeon).", "Together these used 3.9 vCPU-hours."]}}